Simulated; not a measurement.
{"formula": "RbSbS2", "space_group": "P-1", "property": "point defect", "of": {"defect": "Te on Sb's site", "site": ["Sb", "2i", 0.2843, 0.9877, 0.5868]}, "method": {"name": "r²SCAN+rVV10 supercell at one k-point, searched from several starting structures in PBEsol, corrected for its size, and set against HSE06's band edges", "program": "VASP 6.6.1, with our DFT code for the band edges and the permittivity, and pydefect 0.10.1 for the correction"}, "notes": ["Charges from +1 to −3 were calculated, in a supercell of 48 atoms whose images lie 10.2 Å apart. There, at one mean-value k-point, away from Γ, VASP relaxed 21 defect structures with PBEsol, and then, with r²SCAN+rVV10, the best at each charge that the defect held. A relaxation stops, often at its first step in the second functional, once it is predicted to gain under 4 meV more in the first or 8 meV in the second, and that gain is counted. One that runs out of steps may have up to 50 meV left. The size correction (after Kumagai and Oba) uses a static permittivity of 6 to 46 by axis. Of two sites it is on the one that is lowest at a charge of +1, by 0.03 eV in PBEsol. Its other charges were started only there, and on another site its levels may differ.", "The remaining notes are on the crystal's structure and ground state.", "A measured crystal that otherwise matches it is reported with a distortion to a lower symmetry, which the calculated one lacks.", "The gap in r²SCAN+rVV10 is typically 20 to 30% too narrow, by our tests."], "caution": "Some of these results are doubtful; see the notes after them.", "values": {"host_band_gap_eV": 2.69, "stable_charges": [1, -1], "further_charges_may_be_stable": true, "transition_levels": [{"charges": "+1/-1", "above_valence_band_eV": 1.36, "below_conduction_band_eV": 1.33}], "formation_energy_with_fermi_level_at_valence_band_top_eV": {"+1": -0.87, "-1": 1.86}, "formation_energy_with_fermi_level_in_mid_gap_eV": 0.48, "growth_for_these_energies": {"favours_the_defect": "most", "chemical_potentials_from_elements_at_0_K_eV": {"Te": 0.0, "Sb": -0.82}, "in_equilibrium_with": ["elemental Te", "solid RbSb₂S₄ (structure by analogy)", "solid Rb₂TeS₃ (structure by analogy)"]}}, "structure": {"cell": {"a": 6.45, "b": 6.467, "c": 12.095, "alpha": 101.11, "beta": 99.47, "gamma": 103.97}, "sites": [["Rb", "2i", 0.1702, 0.4361, 0.3466], ["Rb", "2i", 0.2118, 0.8907, 0.0778], ["Sb", "2i", 0.2843, 0.9877, 0.5868], ["Sb", "2i", 0.3051, 0.4161, 0.8463], ["S", "2i", 0.2611, 0.0235, 0.8179], ["S", "2i", 0.2915, 0.3754, 0.6239], ["S", "2i", 0.3056, 0.4226, 0.0922], ["S", "2i", 0.3285, 0.983, 0.3665]], "relaxed_in": "r²SCAN+rVV10", "starting_structure": "a calculated one from the Materials Project"}, "ground_state": {"method": "r²SCAN+rVV10", "program": "our DFT code", "energy_above_hull_meV_per_atom": 0, "magnetic_order": "none"}, "notes_on_the_results": {"notes": ["Aligned by the mean electrostatic potential, HSE06's valence-band top lies 0.31 eV below r²SCAN+rVV10's, and its conduction-band bottom 0.26 eV above r²SCAN+rVV10's, whose gap is 2.13 eV with the supercell's settings. These values leave out spin–orbit coupling, which hardly changes the ground state's gap. Unless it is said below, a deep level stays put while those edges move, so its depth changes by that edge's shift.", "The level (+1/−1) takes more than one electron at once, but there the charge 0 lies 0.03 eV higher with its hole self-trapped (and its self-interaction taken out), so near that a negative U isn't shown.", "At a charge of +1, it has 4 S at 2.35 to 2.71 Å, where Sb had 4 S at 2.42 to 2.79 Å. At a charge of −1, it has 3 S at 2.41 to 2.82 Å, where Sb had 4 S at 2.42 to 2.79 Å (of which 1 S is now 3.52 Å away), and one S atom has moved 0.9 Å away from the defect's site. At a charge of −3, it has 3 S at 2.68 to 3.27 Å and 1 Sb at 3.04 Å, where Sb had 4 S at 2.42 to 2.79 Å (of which 1 S is now 3.47 Å away), and lies 0.3 Å off the site, and one S atom has moved 1.1 Å away from the defect's site.", "The following capture's numbers are only for information, and aren't settled, since one of its two states is never stable. At a charge of 0 the defect can capture an electron from the conduction-band bottom, which frees 1.36 eV. The atoms then move, by 4.9 amu^½ Å in mass-weighted distance, and give 0.59 eV to phonons, so the emission peaks at 0.76 eV. Of that relaxation, 0.22 eV is the correction for the cell's size, mostly for the ions' polarisation beyond it. The motion and its forces are only those within the cell. By the forces that set off that motion, the phonons' mean energy is 23 meV, and so the Huang–Rhys factor is 26. That makes the band 0.27 eV wide at half its height in the cold, and 0.42 eV at 300 K. The two states' parabolas cross 0.25 eV up, which is the classical barrier to capture without light. Any error in HSE06's gap passes into these energies. This capture is at the level (0/−1), 1.34 eV above the valence-band top and 1.36 eV below the conduction-band bottom. That isn't among the levels above, since the state at a charge of 0 misses being stable by 0.03 eV where it comes nearest. In that state the hole traps itself. 42% of its orbital is on one Te, with 30% in all on two S nearby. The Te's 3 bonds to S, of 2.41 to 2.82 Å, change by between −0.07 and +0.03 Å.", "At a charge of −3, but for the move of the conduction-band bottom to HSE06's, electrons are bound hardly more deeply than in the perfect crystal, if at all, and may lie on the host. So that charge isn't counted. Whether a charge more negative than −1 is stable isn't known, since that turns on an energy that this method can't give.", "These numbers aren't settled, and are only for information. With the Fermi level at the valence-band top, the formation energy came out at 4.09 eV at a charge of −2 and 5.73 eV at −3. Counted from the valence-band top, the runs put the level (−1/−3) at 1.93 eV.", "With the Fermi level at the valence-band top, the formation energy is 0.52 eV at a charge of 0. By these runs that charge is never stable.", "With the Fermi level less than 0.87 eV above the valence-band top, or less than 0.83 eV below the conduction-band bottom, its energy is below zero, so it would form until it had pushed the Fermi level back.", "Only the nearest neighbours are listed, so longer bonds may be left out. HSE06 often makes so wide a gap too narrow, by a few tenths of an eV or, in the widest, by over 2 eV, so levels may lie further from one edge or both than is given, and one just inside the true gap may be missed. The edges' error also passes into the formation energies of charged states, and of those with a shallow or localised carrier.", "The remaining notes are on the crystal's structure and ground state.", "Only estimates put some other structures of this formula higher, so one may still be lower. They rest partly on a stored DFT result in our DFT code's r²SCAN, shifted by a fit to the scale of our DFT code's r²SCAN+rVV10, and partly on a structure that a learned potential relaxed, and DFT didn't."], "on_the_method": {"known_error": "Twenty donors' levels were 0.15 eV from measured ones on average, but the seven deeper than 0.1 eV were 0.4 off and the worst 1.4; formation energies were 0.5 eV off for Schottky and Frenkel pairs, nearly all in halides, and a like calculation of neutral oxygen vacancies was 0.8 eV off."}}, "run_times": {"this_property": ["Our DFT code, r²SCAN single point (16 atoms, 24 k-points): 12 s on 4 vCPUs (AMD EPYC).", "Our DFT code, r²SCAN single point (16 atoms, 100 k-points): 13 s on 16 vCPUs (AMD EPYC).", "Our DFT code, r²SCAN single point with band energies, 3 runs (16 atoms, 24 k-points): from 10 s (bands at 15 k-points) to 16 s (bands at 109 k-points) on 16 vCPUs (AMD EPYC), summing to 38 s.", "Our DFT code, HSE06 single point with band energies (16 atoms, 24 k-points, bands at 4 k-points): 2.9 min on 32 vCPUs (Intel Xeon).", "Our DFT code, r²SCAN single point with band energies (16 atoms, 50 k-points, bands at 4 k-points): 7 s on 16 vCPUs (AMD EPYC).", "Our DFT code, r²SCAN DFPT Γ-point phonons, permittivity and Born charges with their ground state (16 atoms, 40 k-points, further k-points of its own for the field's response): 43 s on 16 vCPUs (AMD EPYC).", "Our DFT code, r²SCAN DFPT Γ-point phonons with their ground state (16 atoms, 160 k-points): 4.2 min on 16 vCPUs (Intel Xeon).", "pydefect, finite-size charge corrections, 30 runs: 2 to 3 s each on 4 vCPUs (Intel Xeon), summing to 61 s.", "Its runs, timed or not, include those on the perfect crystal, and any on an element, but not those behind its hull of competing phases."]}}